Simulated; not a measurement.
{"formula": "ZnCoRhO4", "space_group": "Imma", "property": "orbital make-up of the electronic states", "method": {"name": "r²SCAN+U (U = 2.3 eV on Co), with Löwdin's projections of the states", "program": "our DFT code", "known_error": "In our tests on eleven compounds of Cr to Ni, VASP's U, which acts on other orbitals than our DFT code's, gave the d states 1 to 9 points more of the valence edge, in one made the lowest empty state another band's, and moved the d states' centre up by up to 0.4 eV and the anion's p down by up to 0.6 in the five where those were compared, while another choice of orbitals often changes a share by 10 to 60% of itself."}, "notes": ["Our DFT code projects the states on free atoms' orbitals, made orthogonal by Löwdin's method, and our own script averages over energy, so counts and shares are approximate.", "A shell's centre is the mean energy of the middle 80% of its filled states, over all its element's atoms, and its marks are the means around their 10% and 90% points. Its count includes its share of the bonds, so a formally empty shell has one too.", "What a shell has below the lowest energy that is counted, as in the 2s bands of N, O and F, is left out, so its count can be short.", "In our tests against measurement (in arXiv:1505.05245 and arXiv:2007.11150), r²SCAN put the d states of Zn and Cd 1.6 to 3.2 eV too high.", "Energies are from the valence-band top, and states are counted down to −12 eV, or −17 for Zn 3d. A shell may have gaps between its marks, so its centre is a mean and needn't be a level. Weight in a distant band can pull a mark far out, and the centre too.", "The U lowers the filled states of the shell that it acts on and raises the empty ones, so these figures depend on its size.", "The shares of the highest filled and the lowest empty state are means over any states that are degenerate with them. Those within 0.3 eV can differ, since a flatter band nearby can outweigh that state.", "The rest of the states lies in shells that aren't named, such as most elements' outer s, or in no orbital, as between the atoms. Most metals' empty p shells aren't projected on, so their neighbours' counts and shares take in part of that weight.", "The remaining notes are on the crystal's structure and ground state.", "In a compound of low-spin Fe, Co or Ni without moments, the gap in r²SCAN+U can be too wide as well as too narrow."], "structure": {"cell": {"a": 5.778, "b": 5.942, "c": 8.322}, "sites": [["Zn", "4e", 0, 0.25, 0.6271], ["Co", "4c", 0.25, 0.25, 0.25], ["Rh", "4a", 0, 0, 0], ["O", "8h", 0, 0.0322, 0.2444], ["O", "8i", 0.2358, 0.25, 0.0204]], "relaxed_in": "r²SCAN+U (U = 2.3 eV on Co)", "starting_structure": "a calculated one from the Alexandria database"}, "values": {"filled_shells": {"Zn 3d": {"electrons_per_atom": 9.9, "centre_eV": -6.07, "lower_mark_eV": -7.2, "upper_mark_eV": -4.1}, "Co 3d": {"electrons_per_atom": 7.2, "centre_eV": -3.15, "lower_mark_eV": -6.2, "upper_mark_eV": -1.7}, "Rh 4d": {"electrons_per_atom": 7.3, "centre_eV": -2.35, "lower_mark_eV": -6.7, "upper_mark_eV": -0.3}, "O 2p": {"electrons_per_atom": 5.0, "centre_eV": -4.86, "lower_mark_eV": -7.3, "upper_mark_eV": -1.9}}, "shares_within_0.3_eV_of_the_valence_band_top_percent": {"Rh 4d": 74, "O 2p": 22, "Co 3d": 1, "Zn 3d": 1, "the rest": 2}, "shares_within_0.3_eV_of_the_conduction_band_bottom_percent": {"Co 3d": 62, "O 2p": 13, "Rh 4d": 6, "the rest": 19}, "shares_of_the_highest_filled_state_percent": {"Rh 4d": 64, "O 2p": 34, "Zn 3d": 1, "the rest": 1}, "shares_of_the_lowest_empty_state_percent": {"Co 3d": 68, "O 2p": 8, "the rest": 24}}, "ground_state": {"method": "r²SCAN+U", "program": "our DFT code", "energy_above_hull_meV_per_atom": 9, "magnetic_order": "none"}, "run_times": {"this_property": ["Our DFT code, r²SCAN+U single point with density of states (14 atoms, 6×6×6 k-mesh, 14×14×14 k-mesh for the density of states): 25 s on 16 vCPUs (AMD EPYC)."]}}